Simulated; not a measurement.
{"title": "Selective deposition: Ru(tmm)(CO)₃ [tricarbonyl(trimethylenemethane)ruthenium] on a layer of the inhibitor aniline on amorphous HfO₂ with 6.7 F per nm²", "layer": {"each_molecule_binds_by": "aniline → aniline*", "molecules_in_the_full_cell": 4, "molecules_per_nm2": 3.3, "note": "The layer is taken as given here, whether or not it would form and last at a process's temperature."}, "notation": "A star marks what is bound to the surface, and an inhibitor's group is written as its formula in square brackets.", "series": [{"series": "Selective deposition: Ru(tmm)(CO)₃ [tricarbonyl(trimethylenemethane)ruthenium] on a layer of aniline on each surface", "what_changes": "the surface"}, {"series": "Selective deposition: each precursor on a layer of aniline on amorphous HfO₂ with 6.7 F per nm²", "what_changes": "the precursor"}, {"series": "Selective deposition: Ru(tmm)(CO)₃ [tricarbonyl(trimethylenemethane)ruthenium] on a layer of each inhibitor on amorphous HfO₂ with 6.7 F per nm²", "what_changes": "the inhibitor"}], "method": {"slab": "The slab was cut from a glass that the learned potential PET-MAD-S 1.6 quenched from the melt, and that r²SCAN+rVV10 relaxed to zero stress. Its lower part is held, and carries three split water molecules. That potential placed the water, and annealed the slab, and r²SCAN+rVV10 then chose among several forms. The top's F atoms took the places of the hydroxyls from four split water molecules. Learned potentials proposed the layer's packing. For this record DFT relaxed all but the 49 held atoms of the slab's 153 (Hf₂₈C₂₄H₃₄N₄O₅₅F₈), in a periodic cell of 11.05 by 10.82 Å at 92° (1.19 nm²) that is 32.5 Å high. Those atoms and that height are the full layer's.", "dft": "Plane-wave PAW DFT, with a cutoff of 570 eV (around which the plane waves fade out), the Γ point alone, Gaussian smearing of 0.01 eV and a dipole correction. Each gas is one molecule in a box, at the same cutoff. Structures were converged on r²SCAN+rVV10's own forces, to 0.05 eV/Å, or at worst 0.1, unless a doubt says otherwise, by our optimiser, in which a learned potential only chooses the next point. Each energy is then a single point with a search for lower electronic states, magnetic ones included. The values in HSE06-D3(BJ), optB88-vdW, rev-vdW-DF2 and ωB97M-V are such single points on r²SCAN+rVV10's structures, and not those methods' own minima or saddles.", "search": "The structures were proposed by the potential PET-MAD (PET-MAD-S 1.6, learned from r²SCAN without spin), with D3(BJ) added. For binding, the whole precursor was dropped on the layer from up to 32 starts, and the lowest were briefly annealed with the layer. A reaction's own start counts as bound too, unless the potential's way in to it has a hump that would hinder it. A lower start behind such a hump is noted, or listed as a reaction if it binds by over 1.8 eV. Each search's energies count from the lowest, in DFT, of a few forms of the layer alone, among them any lower one that it had itself made. These reactions were searched, unless a note says otherwise: the sort that is fastest on the clean face and up to two others, at the roomiest places that the layer leaves, and the likeliest of a few sorts of attack on the inhibitor. For each, the precursor was lowered into the layer from up to 32 starts, held with its bonds half made, and annealed. The lowest structures were climbed to saddles, or scanned along those bonds. Where the top was low, the precursor was also drawn back out by stages, to look for a higher point on its way in. DFT then converged the best path's top and its products, but didn't follow the path between them. A saddle has a negative curvature in DFT along the reacting bonds, and may have soft unstable motions besides. Where none was reached, the top is a structure that springs held, without the springs' energy, which can lie above or below the true saddle. Where the way in has a top too, the values are for the one whose free energy at 500 K is estimated to be higher, and each rate takes whichever is higher by its own method and temperature. A second learned potential also annealed some of the best structures, and its structure is used where DFT found that clearly lower. A lower pose or path, or another reaction altogether, may exist.", "warnings": "The optimiser's points go through the program's interface for dynamics, which can warn of a trajectory's energy whenever the search jumps to an unrelated structure. A real change of electronic state at a given structure shows against its single point, and is then listed as a doubt.", "states": "All of these are r²SCAN+rVV10's, unless a key names another method. An atom's number is its place in the cell, and a bonded neighbour is any atom within about 1.3 times the sum of the covalent radii, which at a saddle can be a mere contact. Energies count from the surface before the step, with any arriving gas far away. A slab's gap and edges are those of the whole thin slab at its k-points, surface states and underside included, so they aren't the material's own. The dipole is the whole cell's, and is positive where its positive end is on top. The room above a site is the mean distance to the inhibitors' nearest heavy atom from points 1.5, 3 and 4.5 Å above it, each counted up to 6 Å. Positions are those of the precursor and the atoms that hold it, with the vacuum along +z.", "rates": "Rates are by transition-state theory, from each named method's energies on r²SCAN+rVV10's structures, with a value for each temperature. The spread is the range of the methods' logarithms. rev-vdW-DF2 and optB88-vdW are close kin, so their agreement shows little. Gases are ideal, with their translation, rigid rotation, symmetry number and spin. Estimated vibrations come from a rule of ours, which turns a gas's rigid motions into soft vibrations and is fitted to calculated ones, so their prefactors are only typical ones. On 919 calculated states, most of them outside that fit, it misses the free energy's thermal part by 12% on average (about 13-fold in a rate at 280 °C), and by far more with bulky ligands, so it's shifted to match a like calculated state where there is one. For a bulky precursor that is bonded or reacting on an insulator's layer, that shift instead comes from fits of ours to how tightly its structure is held, made on about 4,000 calculated states. With each face left out in turn, they miss those states' thermal part by 5% on average (about threefold in a rate at 250 °C). They're less sure in the most crowded states, and at a top that is no saddle. Every site is taken to cover 0.2 nm², to match the calculated one, to ignore its neighbours and to trap each molecule that strikes it while it's empty. Desorption follows from that by detailed balance. “At once” marks a constant over kT/h, about 10¹³ s⁻¹, where this theory fails and no spread is given. A reaction's rate is how fast an unreacted site is converted for good, if that were its only reaction. A product can fall back until its by-product leaves, or until a further step uses it up, which is assumed to take a second. Only the time that a site spends unreacted is counted, so a rate can exceed that step's. The rate includes the wait for a molecule, so it can't exceed the collisions, and methods that all reach that limit may still differ on the barrier. Tunnelling, other conformers and a weakly bound molecule's free gliding are left out, so the spread isn't the whole error. These are single steps on an ideal face, and not rates of growth."}, "known_errors": ["This method's transition states missed our check against measurements: r²SCAN+rVV10 put 18 of 19, mostly of small molecules on silicon and metals, lower against the gas than experiments do, and was off by 0.38 eV on average (76% of their mean size, or 3.7 decades in a rate at 250 °C), and rev-vdW-DF2 by 0.30 eV (59%). A second check judged r²SCAN+rVV10's mean errors by pass marks that we fixed beforehand. Its measurements are mostly of small molecules, and its desorptions mostly of weakly bound ones, near 200 K. The 55 free-energy barriers to desorption from metals were 22% off, mostly too high, which passes, but is no better than guessing one value for all (rev-vdW-DF2 was 30% off, mostly too low, and misses). Without Au and Ag r²SCAN+rVV10's error is 32%, which would miss. The 31 on bare oxides and graphite were 18% off, which passes (rev-vdW-DF2 was 29% off, and misses). The 20 prefactors of desorption were 1.5 decades off, mostly too high, which only just passes, but is no better than guessing one value for all. The 16 free-energy barriers to a first reaction on metals were 26% off, mostly too low, which misses (rev-vdW-DF2 was 26% off, mostly too low, and misses). The 14 free-energy barriers to a layer's decomposition on metals were 51% off, mostly too high, which misses, and is no better than guessing one value for all (rev-vdW-DF2 was 50% off, and misses). The worst was four times too high, in a perfect layer that left its fragments no free site, and 3 more layers gave no value. The 10 chances that a precursor reacts at a collision were 4.2 decades off, too high in 8, which misses, and is no better than guessing one value for all (rev-vdW-DF2 was 4.0 decades off, too high in 8, and misses). About half of those references are our estimates from the dose that saturates a face, whereas the calculation is for its best site. The 12 chances that H₂ or CH₄ reacts at a collision with a metal were 1.6 decades off, too high in 12, which passes (rev-vdW-DF2 was 1.0 decades off, too high in 10, and passes). The 43 full layers' densities were 27% off, which misses. On metals the outcome was right for 42 of 43 molecules that react on heating, and 18 of 27 that leave whole, which misses. Another 5 of its slowest cases hadn't ended. No rate was checked for a precursor of Mo, Ru or Hf, on a native oxide, or for any precursor on a layer.", "The layer is one packing in a small periodic cell, on an ideal slab, and a missing molecule repeats in every cell. A real layer has a range of gaps, and boundaries and dirt, and can spread aside to make room. A co-reactant can also change it, as by hydrolysing a silane's remaining ligands. So these numbers don't say whether a real film grows. No barrier in a layer has been checked against a measurement.", "Forty cases on layers were searched again, from another seed and with twice the effort. In r²SCAN+rVV10, 76 bound states moved by 0.06 eV on average (5% of the binding), and three were lower by 0.2 to 0.9 eV. 126 reactions' tops moved by 0.15 eV (13% of their mean distance from the gas's level): 12 were lower by 0.2 to 1.3 eV, and 14 higher by 0.2 to 1.0. So the fastest rate at 250 °C moved over a hundredfold on 17 of 75 faces. Both searches share their potentials and their rules for sites, and can miss the same path.", "Outside the rates, energies are electronic ones, extrapolated to no smearing, with no zero-point, thermal or entropy terms and no spin–orbit coupling. They hold for this slab and coverage, and the slab's size wasn't varied for this case.", "These are calculated steps on ideal slabs, and no forecast of whether or where a film grows, even where the methods agree. A rule that we built on such steps called 22 of 50 published cases of selective deposition rightly (44%), where always saying “no selectivity” gets 25.", "The fluorinated HfO₂ slab isn't in its lowest form. The values here count from the slab as it was prepared, unless they say otherwise."], "doubts": ["This is one patch of 1.2 nm² of one glass, whose sites differ from each other and from other patches'."], "on_the_full_layer": {"the_layer_alone": {"room_above_the_roomiest_site_Å": 2.9, "gap_eV": {"r²SCAN+rVV10": 3.77, "HSE06-D3(BJ)": 4.8}, "band_edges_from_the_vacuum_eV": {"r²SCAN+rVV10": {"highest_filled": -5.29, "lowest_empty": -1.52}, "HSE06-D3(BJ)": {"highest_filled": -5.95, "lowest_empty": -1.15}}, "dipole_e_Å": 0.84}, "binding": {"value": {"quantity": "adsorption energy of the whole precursor, which is negative where it binds", "eV": {"r²SCAN+rVV10": -0.61, "HSE06-D3(BJ)": -0.62, "optB88-vdW": -0.77, "rev-vdW-DF2": -0.52, "ωB97M-V": -0.69}, "agreement": "The slab's 5 methods with dispersion agree on the sign, and span 0.25 eV, or 41% of r²SCAN+rVV10's value."}, "held_by": "no bond or hydrogen bond, going by distances", "shortest_distances_Å": {"its H to the face's F": 2.36}, "height_of_its_Ru_above_the_undisturbed_layer's_highest_heavy_atom_Å": 2.0, "bader_charge_of_the_bound_molecule_e": -0.01}, "reactions": [{"sort": "loss of its CO to the gas", "equation": "Ru(tmm)(CO)₃ → Ru(tmm)(CO)₂* + CO"}], "not_searched": ["No attack on the inhibitor was searched, since none of the usual sorts suits it and this precursor."], "rates": {"celsius": [150, 250, 350], "gas_pressure_Pa": 10, "log10_collisions_with_a_site_per_second": [4.2, 4.2, 4.1], "the_whole_molecule": {"vibrations": "estimated", "entropy_of_adsorption_J_per_mol_K_at_250_C_and_1_bar": -184, "desorption": {"log10_prefactor_per_second_at_250_C": 17.6, "arrhenius_activation_energy_eV_at_250_C": {"r²SCAN+rVV10": 0.5, "optB88-vdW": 0.66, "HSE06-D3(BJ)": 0.51, "ωB97M-V": 0.57}, "log10_rate_constant_per_second": {"r²SCAN+rVV10": [11.6, 12.7, "at once"], "rev-vdW-DF2": [12.7, "at once", "at once"], "optB88-vdW": [9.7, 11.2, 12.2], "HSE06-D3(BJ)": [11.5, 12.7, "at once"], "ωB97M-V": [10.7, 12.0, 12.9], "spread": [3.0, null, null]}}, "log10_share_of_sites_taken_if_it_did_not_react": {"r²SCAN+rVV10": [-7.4, -8.6, -9.4], "rev-vdW-DF2": [-8.5, -9.5, -10.1], "optB88-vdW": [-5.5, -7.0, -8.1], "HSE06-D3(BJ)": [-7.3, -8.5, -9.3], "ωB97M-V": [-6.5, -7.8, -8.8], "spread": [3.0, 2.5, 2.0]}}, "reactions": [{"equation": "Ru(tmm)(CO)₃ → Ru(tmm)(CO)₂* + CO"}]}}, "on_the_layer_with_one_molecule_missing": {"the_layer_alone": {"room_above_the_roomiest_site_Å": 3.9, "gap_eV": {"r²SCAN+rVV10": 3.72, "HSE06-D3(BJ)": 4.7}, "band_edges_from_the_vacuum_eV": {"r²SCAN+rVV10": {"highest_filled": -5.34, "lowest_empty": -1.62}, "HSE06-D3(BJ)": {"highest_filled": -5.97, "lowest_empty": -1.27}}, "dipole_e_Å": 0.79}, "binding": {"value": {"quantity": "adsorption energy of the whole precursor, which is negative where it binds", "eV": {"r²SCAN+rVV10": -0.74, "HSE06-D3(BJ)": -0.79, "optB88-vdW": -0.96, "rev-vdW-DF2": -0.64, "ωB97M-V": -0.75}, "agreement": "The slab's 5 methods with dispersion agree on the sign, and span 0.32 eV, or 43% of r²SCAN+rVV10's value."}, "held_by": "no bond or hydrogen bond, going by distances", "shortest_distances_Å": {"its O to an inhibitor's H": 2.31}, "height_of_its_Ru_above_the_undisturbed_layer's_highest_heavy_atom_Å": -0.5, "bader_charge_of_the_bound_molecule_e": -0.01}, "reactions": [{"sort": "loss of its CO to the gas", "equation": "Ru(tmm)(CO)₃ → Ru(tmm)(CO)₂* + CO", "outcome": "DFT converged a saddle, which in the learned potential leads from the whole precursor to the products. On the way in between the inhibitors, the potential found no hump that lay above both its own top of the reaction and a level 1.1 eV under the gas.", "values": [{"quantity": "energy of the saddle, from the layer and the gas apart", "eV": {"r²SCAN+rVV10": 1.22, "HSE06-D3(BJ)": 1.16, "optB88-vdW": 0.97, "rev-vdW-DF2": 1.32, "ωB97M-V": 1.01}, "agreement": "The slab's 5 methods with dispersion agree on the sign, and span 0.35 eV, or 29% of r²SCAN+rVV10's value."}, {"quantity": "barrier, from the bound precursor to the saddle", "eV": {"r²SCAN+rVV10": 1.96, "HSE06-D3(BJ)": 1.95, "optB88-vdW": 1.93, "rev-vdW-DF2": 1.96, "ωB97M-V": 1.76}, "agreement": "The slab's 5 methods with dispersion span 0.20 eV, or 10% of r²SCAN+rVV10's value."}, {"quantity": "that top less the same reaction's on the clean face, each from its own reactants apart, in its own cell and at its own best site, which needn't be the same one", "eV": {"r²SCAN+rVV10": 0.59, "HSE06-D3(BJ)": 0.38, "optB88-vdW": 0.4, "rev-vdW-DF2": 0.42, "ωB97M-V": 0.26}, "agreement": "The slab's 5 methods with dispersion agree on the sign, and span 0.33 eV, or 56% of r²SCAN+rVV10's value."}, {"quantity": "reaction energy with all the products on the surface, from the layer and the gas apart", "eV": {"r²SCAN+rVV10": 0.87, "HSE06-D3(BJ)": 0.77, "optB88-vdW": 0.67, "rev-vdW-DF2": 1.08, "ωB97M-V": 0.51}, "agreement": "The slab's 5 methods with dispersion agree on the sign, and span 0.57 eV, or 66% of r²SCAN+rVV10's value."}, {"quantity": "reaction energy with its last product in the gas, from the layer and the gas apart", "eV": {"r²SCAN+rVV10": 1.19, "HSE06-D3(BJ)": 1.11, "optB88-vdW": 1.06, "rev-vdW-DF2": 1.35, "ωB97M-V": 0.84}, "agreement": "The slab's 5 methods with dispersion agree on the sign, and span 0.51 eV, or 43% of r²SCAN+rVV10's value."}], "states": [{"state": "the reaction's top", "energy_eV": 1.22, "lengths_Å": {"Ru140–F97": 2.83, "Ru140–C151": 2.85}, "height_of_its_Ru_above_the_undisturbed_layer's_highest_heavy_atom_Å": 0.4, "bonded_neighbours_Å": {"F97": "Hf55 1.99", "Ru140": "C153 1.88, C155 1.88, C142 2.07, C144 2.13, C141 2.26, C143 2.29", "C151": "O152 1.13"}, "bader_charges_e": {"F97": -0.77, "Ru140": 0.88, "C151": 1.15}, "gap_eV": {"r²SCAN+rVV10": 2.61, "HSE06-D3(BJ)": 3.61}, "dipole_e_Å": 0.77}, {"state": "the products on the surface", "energy_eV": 0.87, "lengths_Å": {"Ru140–F97": 2.31, "Ru140–C151": 5.19}, "height_of_its_Ru_above_the_undisturbed_layer's_highest_heavy_atom_Å": 0.0, "bonded_neighbours_Å": {"F97": "Hf55 2.03, Ru140 2.31", "Ru140": "C155 1.88, C153 1.88, C142 2.06, C144 2.14, C141 2.27, C143 2.27, F97 2.31", "C151": "O152 1.13"}, "bader_charges_e": {"F97": -0.77, "Ru140": 0.91, "C151": 1.23}, "gap_eV": {"r²SCAN+rVV10": 3.45, "HSE06-D3(BJ)": 4.38}, "dipole_e_Å": 0.53}, {"state": "the surface without what leaves", "energy_eV": 1.19, "lengths_Å": {"Ru140–F97": 2.31}, "height_of_its_Ru_above_the_undisturbed_layer's_highest_heavy_atom_Å": 0.0, "bonded_neighbours_Å": {"F97": "Hf55 2.03, Ru140 2.31", "Ru140": "C155 1.88, C153 1.88, C142 2.06, C144 2.14, C141 2.27, C143 2.27, F97 2.31"}, "bader_charges_e": {"F97": -0.77, "Ru140": 0.91}, "gap_eV": {"r²SCAN+rVV10": 3.43, "HSE06-D3(BJ)": 4.39}, "dipole_e_Å": 0.55}], "positions_Å": {"the reaction's top": "Hf55 4.60 5.61 16.92; F97 3.99 5.01 18.72; Ru140 3.04 4.74 21.36; C141 5.10 4.32 22.20; C142 4.20 5.04 23.05; C143 3.89 6.38 22.72; C144 3.05 4.26 23.44; H145 5.26 3.27 22.40; H146 5.91 4.84 21.72; H147 3.14 6.91 23.30; H148 4.64 7.00 22.23; H149 2.26 4.75 24.00; H150 3.18 3.21 23.64; C151 2.67 7.28 20.12; O152 1.79 7.99 20.24; C153 2.75 2.97 20.83; O154 2.59 1.83 20.72; C155 1.21 5.20 21.40; O156 0.10 5.41 21.62"}}], "not_searched": ["No attack on the inhibitor was searched, since none of the usual sorts suits it and this precursor."], "rates": {"celsius": [150, 250, 350], "gas_pressure_Pa": 10, "log10_collisions_with_a_site_per_second": [4.2, 4.2, 4.1], "the_whole_molecule": {"vibrations": "estimated", "entropy_of_adsorption_J_per_mol_K_at_250_C_and_1_bar": -184, "desorption": {"log10_prefactor_per_second_at_250_C": 17.6, "arrhenius_activation_energy_eV_at_250_C": {"r²SCAN+rVV10": 0.63, "rev-vdW-DF2": 0.52, "optB88-vdW": 0.84, "HSE06-D3(BJ)": 0.67, "ωB97M-V": 0.64}, "log10_rate_constant_per_second": {"r²SCAN+rVV10": [10.1, 11.5, 12.5], "rev-vdW-DF2": [11.3, 12.5, "at once"], "optB88-vdW": [7.5, 9.4, 10.7], "HSE06-D3(BJ)": [9.5, 11.1, 12.1], "ωB97M-V": [9.9, 11.4, 12.4], "spread": [3.8, 3.1, null]}}, "log10_share_of_sites_taken_if_it_did_not_react": {"r²SCAN+rVV10": [-5.8, -7.3, -8.3], "rev-vdW-DF2": [-7.1, -8.3, -9.2], "optB88-vdW": [-3.3, -5.3, -6.6], "HSE06-D3(BJ)": [-5.3, -6.9, -8.0], "ωB97M-V": [-5.7, -7.2, -8.2], "spread": [3.8, 3.0, 2.6]}}, "reactions": [{"equation": "Ru(tmm)(CO)₃ → Ru(tmm)(CO)₂* + CO", "vibrations": "estimated", "over_its_transition_state_from_the_bound_molecule": {"log10_prefactor_per_second_at_250_C": 13.2, "arrhenius_activation_energy_eV_at_250_C": {"r²SCAN+rVV10": 1.93, "rev-vdW-DF2": 1.93, "optB88-vdW": 1.9, "HSE06-D3(BJ)": 1.92, "ωB97M-V": 1.73}, "log10_rate_constant_per_second": {"r²SCAN+rVV10": [-9.9, -5.5, -2.5], "rev-vdW-DF2": [-9.8, -5.4, -2.4], "optB88-vdW": [-9.5, -5.1, -2.2], "HSE06-D3(BJ)": [-9.7, -5.4, -2.4], "ωB97M-V": [-7.5, -3.5, -0.9], "spread": [2.4, 2.0, 1.6]}}, "log10_reverse_rate_constant_per_second": {"r²SCAN+rVV10": [8.5, 9.2, 9.7], "rev-vdW-DF2": [9.8, 10.3, 10.6], "optB88-vdW": [9.1, 9.7, 10.2], "HSE06-D3(BJ)": [8.0, 8.8, 9.4], "ωB97M-V": [6.7, 7.8, 8.6], "spread": [3.1, 2.5, 2.0]}, "desorption_of_its_by_product": {"log10_prefactor_per_second_at_250_C": 15.0, "arrhenius_activation_energy_eV_at_250_C": {"r²SCAN+rVV10": 0.22, "optB88-vdW": 0.29, "HSE06-D3(BJ)": 0.24, "ωB97M-V": 0.24}, "log10_rate_constant_per_second": {"r²SCAN+rVV10": [12.4, 12.9, "at once"], "rev-vdW-DF2": [12.9, "at once", "at once"], "optB88-vdW": [11.5, 12.2, 12.6], "HSE06-D3(BJ)": [12.2, 12.7, 13.1], "ωB97M-V": [12.2, 12.7, 13.1], "spread": [1.4, null, null]}}, "log10_chance_that_a_colliding_molecule_reacts_before_it_leaves": {"r²SCAN+rVV10": [-19.9, -17.0, -14.9], "rev-vdW-DF2": [-21.1, -17.9, -15.7], "optB88-vdW": [-16.9, -14.6, -12.9], "HSE06-D3(BJ)": [-19.2, -16.4, -14.5], "ωB97M-V": [-17.4, -14.9, -13.2], "spread": [4.2, 3.3, 2.8]}, "log10_rate_per_site_per_second": {"r²SCAN+rVV10": [-15.7, -12.8, -10.8], "rev-vdW-DF2": [-16.9, -13.8, -11.6], "optB88-vdW": [-12.7, -10.4, -8.8], "HSE06-D3(BJ)": [-15.0, -12.3, -10.3], "ωB97M-V": [-13.2, -10.7, -9.1], "spread": [4.2, 3.4, 2.8]}}]}}, "run_times": ["annealing of the layer with the learned potential PET-MAD and D3(BJ), 2 runs (139 to 153 atoms): 311 to 340 s each on 16 vCPUs (Intel Xeon).", "search for the precursor's poses on the layer with the learned potential PET-MAD and D3(BJ), 2 runs (156 to 170 atoms): 759 to 1,122 s each on 16 vCPUs (AMD EPYC, Intel Xeon).", "search for the precursor's reaction in the layer with the learned potential PET-MAD and D3(BJ), 2 runs (156 to 170 atoms): 2,345 to 3,333 s each on 16 vCPUs (AMD EPYC).", "r²SCAN+rVV10 relaxation of a molecule in the DFT code, with the learned potential PET-MAD choosing the steps, 2 runs (2 to 17 atoms): 12 to 77 s each on 8 vCPUs (AMD EPYC).", "r²SCAN+rVV10 single point of a molecule in the DFT code, with a search for lower electronic states, 2 runs (2 to 17 atoms): 19 to 88 s each on 8 vCPUs (AMD EPYC).", "r²SCAN+rVV10 relaxation, with the learned potential PET-MAD choosing the steps, 14 runs (139 to 170 atoms): 33 to 231 s each on 16 vCPUs (AMD EPYC, Intel Xeon).", "anneals by molecular dynamics, and relaxations with a learned potential, and not DFT, 4 runs (156 to 170 atoms): 51 to 123 s each on one shared H100.", "r²SCAN+rVV10 single point, with a search for lower electronic states, 10 runs (139 to 170 atoms): 228 to 870 s each on 16 vCPUs (AMD EPYC, Intel Xeon).", "r²SCAN+rVV10 search for a saddle in the DFT code, with the learned potential PET-MAD choosing the steps, 4 runs (156 to 170 atoms): 163 to 672 s each on 16 vCPUs (AMD EPYC).", "rev-vdW-DF2 single point, with a search for lower electronic states, 2 runs (139 to 153 atoms): 127 to 265 s each on 16 vCPUs (AMD EPYC, Intel Xeon).", "optB88-vdW single point, with a search for lower electronic states, 2 runs (139 to 153 atoms): 124 to 261 s each on 16 vCPUs (AMD EPYC, Intel Xeon).", "HSE06-D3(BJ) single point, with a search for lower electronic states, 2 runs (139 to 153 atoms): 685 to 712 s each on 16 vCPUs (AMD EPYC).", "ωB97M-V single point, with a search for lower electronic states, 2 runs (139 to 153 atoms): 2,089 to 4,199 s each on 16 vCPUs (AMD EPYC, Intel Xeon).", "rev-vdW-DF2 single point of a molecule in the DFT code, with a search for lower electronic states, 2 runs (2 to 17 atoms): 11 to 53 s each on 8 vCPUs (AMD EPYC, Intel Xeon).", "optB88-vdW single point of a molecule in the DFT code, with a search for lower electronic states, 2 runs (2 to 17 atoms): 10 to 62 s each on 8 vCPUs (AMD EPYC, Intel Xeon).", "HSE06-D3(BJ) single point of a molecule in the DFT code, with a search for lower electronic states (17 atoms): 12 s on one H100.", "ωB97M-V single point of a molecule in the DFT code, with a search for lower electronic states (17 atoms): 21 s on one H100.", "HSE06-D3(BJ) single point of a molecule in the DFT code, with a search for lower electronic states (2 atoms): 19 s on 8 vCPUs (Intel Xeon).", "ωB97M-V single point of a molecule in the DFT code, with a search for lower electronic states (2 atoms): 28 s on 8 vCPUs (AMD EPYC).", "rev-vdW-DF2 single points on 4 structures in the DFT code, with a search for lower electronic states, 2 runs (156 to 170 atoms): 328 to 686 s each on 16 vCPUs (AMD EPYC, Intel Xeon).", "optB88-vdW single points on 4 structures in the DFT code, with a search for lower electronic states, 2 runs (156 to 170 atoms): 346 to 990 s each on 16 vCPUs (AMD EPYC, Intel Xeon).", "HSE06-D3(BJ) single points on 4 structures in the DFT code, with a search for lower electronic states, 2 runs (156 to 170 atoms): 3,206 to 5,277 s each on 16 vCPUs (AMD EPYC, Intel Xeon).", "ωB97M-V single points on 4 structures in the DFT code, with a search for lower electronic states, 2 runs (156 to 170 atoms): 10,262 to 10,748 s each on 16 vCPUs (AMD EPYC)."]}